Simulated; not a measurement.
{"formula": "Ag2HgSnTe2Se2", "space_group": "Fmm2", "property": "Seebeck coefficient against doping and temperature", "of": {"carriers": "electrons"}, "method": {"name": "Boltzmann equation at a constant relaxation time, on HSE06's bands with spin–orbit coupling, as our own script fitted them to its levels and r²SCAN's", "program": "The DFT code and BoltzTraP2 26.3.1", "known_error": "In our tests on five undoped semimetals at 300 K, it had the wrong sign in two, and missed the measured coefficients by 8 to 79 μV/K, while it gave another, Fe₂VAl, a false gap of about 1 eV. In later tests with the DFT code on ScAs and WSi₂, whose bands overlap by over 1 eV, it had the right signs, and missed their small coefficients by up to 7 μV/K. In our tests on 16 doped crystals with gaps under 1 eV in r²SCAN, it missed 66 measured coefficients by 20 μV/K in the median, and nine in ten by under 70."}, "notes": ["BoltzTraP2 interpolated the bands from 216 k-points that symmetry leaves distinct, and misses further points near the edges by about 5 meV.", "The undoped values hang on the gap, and the coefficient above all on the assumption that electrons and holes have the same relaxation time.", "Each mass is that of one parabolic band with as many electrons and the same conductivity or Seebeck coefficient. Those are of the electrons alone, and count the undoped crystal's own among them.", "The values without an axis are for grains of all orientations side by side.", "While one sign of carrier conducts, the coefficient depends on how the relaxation time changes with energy, and not on its length. The second set of values has scattering in proportion to the density of states, which in doped crystals missed measurements by more, nearly always falling short, and sometimes had the wrong sign.", "Doping only moves the Fermi level in the static crystal's bands, which is crude at 10²¹ per cm³. Phonon drag and polarons are left out, and whether the crystal can be so doped or so heated isn't calculated.", "The remaining notes are on the crystal's structure and ground state.", "r²SCAN+rVV10 puts Cu's and Ag's filled d levels too high, so such a compound's gap is typically 0.6 to 1.1 eV too narrow, and can close."], "caution": "Some of these results are doubtful; see the notes after them.", "values": {"net_doping_per_cm3": [1e+18, 1e+19, 1e+20, 1e+21], "seebeck_coefficient_microvolt_per_K": {"300 K": [-174, -46, -38, null], "600 K": [-120, -109, -73, null], "900 K": [-87, -135, -107, null]}, "seebeck_coefficient_with_scattering_by_density_of_states_microvolt_per_K": {"300 K": [-152, 7, -6, null], "600 K": [-130, -21, 2, null], "900 K": [-90, -49, 9, null]}, "seebeck_coefficient_by_axis_microvolt_per_K": {"a": {"300 K": [-169, -42, -40, null], "600 K": [-73, -101, -77, null], "900 K": [-18, -105, -111, null]}, "b": {"300 K": [-170, -48, -36, null], "600 K": [-165, -112, -70, null], "900 K": [-163, -158, -104, null]}, "c": {"300 K": [-188, -50, -37, null], "600 K": [-146, -116, -72, null], "900 K": [-123, -150, -105, null]}}, "conductivity_over_relaxation_time_1e18_per_ohm_m_s": {"300 K": [0.36, 2.6, 13, null], "600 K": [0.75, 2.4, 12, null], "900 K": [1.7, 2.5, 12, null]}, "conductivity_over_relaxation_time_by_axis_1e18_per_ohm_m_s": {"a": {"300 K": [0.46, 3.1, 14, null], "600 K": [0.98, 2.8, 14, null], "900 K": [2.3, 3.0, 13, null]}, "b": {"300 K": [0.34, 2.4, 12, null], "600 K": [0.65, 2.2, 11, null], "900 K": [1.4, 2.2, 11, null]}, "c": {"300 K": [0.28, 2.4, 12, null], "600 K": [0.62, 2.2, 12, null], "900 K": [1.5, 2.3, 11, null]}}, "undoped_seebeck_coefficient_microvolt_per_K": {"300 K": -131, "600 K": -92, "900 K": -77}, "undoped_seebeck_coefficient_with_scattering_by_density_of_states_microvolt_per_K": {"300 K": -261, "600 K": -148, "900 K": -94}, "undoped_seebeck_coefficient_by_axis_microvolt_per_K": {"a": {"300 K": -68, "600 K": -28, "900 K": -2}, "b": {"300 K": -196, "600 K": -164, "900 K": -161}, "c": {"300 K": -175, "600 K": -126, "900 K": -116}}, "undoped_conductivity_over_relaxation_time_1e18_per_ohm_m_s": {"300 K": 0.077, "600 K": 0.64, "900 K": 1.6}, "undoped_conductivity_over_relaxation_time_by_axis_1e18_per_ohm_m_s": {"a": {"300 K": 0.11, "600 K": 0.87, "900 K": 2.2}, "b": {"300 K": 0.069, "600 K": 0.53, "900 K": 1.3}, "c": {"300 K": 0.053, "600 K": 0.52, "900 K": 1.4}}, "undoped_carriers_of_each_sign_per_cm3": {"300 K": 1.7e+17, "600 K": 1.7e+18, "900 K": 6.1e+18}, "fermi_level_above_the_conduction_band_bottom_eV": {"300 K": [0.01, 0.18, 0.43, null], "600 K": [0.02, 0.15, 0.42, null], "900 K": [0.05, 0.12, 0.39, null]}, "conductivity_mass_in_electron_masses": {"300 K": [0.08, 0.11, 0.22, null], "600 K": [0.094, 0.12, 0.23, null], "900 K": [0.13, 0.15, 0.24, null]}, "seebeck_mass_in_electron_masses": {"300 K": [0.081, 0.072, 0.27, null], "600 K": [0.079, 0.096, 0.27, null], "900 K": [0.11, 0.13, 0.28, null]}, "highest_power_factor_over_relaxation_time_1e10_W_per_m_K2_s": {"300 K": 1.8, "600 K": 6.9, "900 K": 15}, "doping_at_that_power_factor_per_cm3": {"300 K": 1e+20, "600 K": 2e+20, "900 K": 2e+20}, "seebeck_coefficient_at_that_power_factor_microvolt_per_K": {"300 K": -38, "600 K": -62, "900 K": -89}, "with_a_coefficient_of_at_least_100_microvolt_per_K": {"highest_power_factor_over_relaxation_time_1e10_W_per_m_K2_s": {"300 K": 1.1, "600 K": 3.4, "900 K": 14}, "doping_at_that_power_factor_per_cm3": {"300 K": 1e+18, "600 K": 2e+19, "900 K": 1e+20}, "seebeck_coefficient_at_that_power_factor_microvolt_per_K": {"300 K": -147, "600 K": -100, "900 K": -101}}, "gap_of_these_bands_eV": 0.12}, "structure": {"cell": {"a": 8.687, "b": 8.952, "c": 12.519}, "sites": [["Ag", "8b", 0.25, 0.25, 0], ["Hg", "4a", 0, 0, 0.2336], ["Sn", "4a", 0, 0, 0.7296], ["Te", "8c", 0, 0.2447, 0.8641], ["Se", "8d", 0.2409, 0, 0.6086]], "relaxed_in": "r²SCAN+rVV10", "starting_structure": "a calculated one from the Open Quantum Materials Database"}, "ground_state": {"method": "r²SCAN+rVV10", "program": "dft", "energy_above_hull_meV_per_atom": 47, "magnetic_order": "none"}, "notes_on_the_results": {"notes": ["The bands are r²SCAN's, corrected by a fit to HSE06's own levels at 61 k-points. Near the edges the fit misses a point that is left out of it by about 26 meV, on average.", "The bands have a gap of 0.12 eV, against an overlap of 0.01 eV in r²SCAN with spin–orbit coupling. A narrow gap or an overlap can change much with the method, and these results with it. HSE06 was made self-consistent on a thin k-mesh, which can widen a narrow gap by about 0.05 eV.", "Within 0.3 eV of their bottom, the conduction bands have minima at a point near k = (0.03, 0, 0.03) (one valley, in one spin–orbit branch) and at the zone-boundary point k = (1, 0, 0) (one valley, 0.26 eV higher). Here k is in the reciprocal axes of the conventional cell. Near the valence band's top the fit misses one of HSE06's own levels by 51 meV. Near the conduction band's bottom the fit misses one of HSE06's own levels by 44 meV, so a valley there may be only the fit's, and the electrons' masses and coefficients may be well off. Valleys with a barrier of under 15 meV between them count as one. Where the coupling parts the spins, a valley that is named for a point may lie beside it.", "If the real crystal has a gap, even HSE06 may leave it too narrow or closed, since the structure was relaxed without one, which can move the bonds that set it.", "The undoped crystal's own electrons and holes change the coefficient by 10 μV/K or more up to 10¹⁸ per cm³ at 600 K and up to 10¹⁹ at 900 K, and the second set's often at heavier doping and lower temperature too. Those values hang on the gap, and on giving electrons and holes the same relaxation time.", "A null Seebeck coefficient at one doping is where the Fermi level would lie over 0.5 eV beyond the gap, which wasn't calculated.", "The highest power factor is sought among the dopings of 10¹⁷ to 10²¹ per cm³ that give the coefficient the carriers' own sign, and leave the Fermi level within 0.5 eV of the gap. At 600 and 900 K it is still rising at one of those limits. At 300, 600 and 900 K its coefficient is under 100 μV/K in size, so the carriers' own conduction of heat would leave a poor thermoelectric."]}, "run_times": {"this_property": ["r²SCAN single point, 2 runs (8 atoms): 11 s (45 k-points) and 42 s (400 k-points) on 4 vCPUs (AMD EPYC).", "r²SCAN single point with band energies, 2 runs (8 atoms, 200 k-points): 19 s (bands at 161 k-points) and 36 s (bands at 504 k-points) on 16 vCPUs (AMD EPYC).", "r²SCAN single point with band energies, 2 runs (8 atoms, 200 k-points): 28 s (bands at 12 k-points) and 28 s (bands at 14 k-points) on 4 vCPUs (AMD EPYC).", "r²SCAN+SOC single point with band energies, 7 runs (8 atoms, 245 k-points): from 27 s (bands at 7 k-points) to 76 s (bands at 104 k-points) on 16 vCPUs (AMD EPYC), summing to 5.5 min.", "Gaussian-process model of a hybrid's correction to the bands, 5 runs: 1 to 2 s each on 4 vCPUs (AMD EPYC), summing to 9 s.", "HSE06+SOC single point with band energies, 4 runs (8 atoms, 16 k-points, light settings): from 2.0 min (bands at 12 k-points) to 2.8 min (bands at 18 k-points) on 16 vCPUs (AMD EPYC), summing to 9.6 min.", "BoltzTraP2, band interpolation and Boltzmann transport (8 atoms, 8 bands, 216 irreducible k-points): 10 s on 4 vCPUs (AMD EPYC).", "BoltzTraP2, band interpolation and search for valleys (8 atoms, 8 bands, 216 irreducible k-points): 8 s on 4 vCPUs (AMD EPYC).", "Together these used 4.4 vCPU-hours."]}}